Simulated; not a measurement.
{"formula": "MgMnF4", "space_group": "C2/c", "property": "electric field gradients and quadrupole couplings", "method": {"name": "r²SCAN+U (U = 1.7 eV on Mn)", "program": "dft", "known_error": "In our tests on 74 crystals, none a known magnet or with a U, 83 quadrupole couplings lay typically 10% from the measured ones, but small ones can be far off, and in four salts with nearly degenerate d orbitals Fe's Mössbauer splittings were mostly 1.6 to 3 times too large."}, "notes": ["The gradients are for atoms at rest. Vzz is the tensor's principal value of largest size. A coupling is the size of eQVzz/h, for the isotope's tabulated quadrupole moment Q (Stone, IAEA, INDC(NDS)-0833, 2021). A site's number counts its element's sites in the structure's order.", "The gradients are those of the magnetic state, whose order, uneven filling of the orbitals or slight distortion can give a site a gradient or an asymmetry that the structure's symmetry forbids. Where it makes a site's atoms differ, the largest is given. An NQR line leaves out the hyperfine field of that order, which would split it.", "The remaining notes are on the crystal's structure and ground state.", "In our tests on five chlorides and bromides, the gap in r²SCAN with a U was up to 1.5 eV too narrow. We have tested no fluoride, whose gap may be several eV too narrow.", "r²SCAN+U can choose the wrong magnetic order, or give one to a crystal that really has none."], "caution": "Some of these results are doubtful; see the notes after them.", "structure": {"cell": {"a": 6.903, "b": 10.793, "c": 4.961, "beta": 132.11}, "sites": [["Mg", "4e", 0, 0.0874, 0.25], ["Mn", "4e", 0, 0.6497, 0.25], ["F", "8f", 0.1708, 0.206, 0.1705], ["F", "8f", 0.2359, 0.039, 0.7742]], "relaxed_in": "r²SCAN+U (U = 1.7 eV on Mn)", "starting_structure": "a calculated one from the Alexandria database"}, "values": {"sites": {"Mg": {"Vzz_1e21_V_per_m2": -0.98, "asymmetry": 0.45, "isotope": "25Mg", "quadrupole_coupling_size_MHz": 4.73, "highest_NQR_line_MHz": 1.37}, "Mn": {"Vzz_1e21_V_per_m2": -3.11, "asymmetry": 0.29, "Vzz_axis": "at 43° to its shortest bond (to F)", "isotope": "55Mn", "quadrupole_coupling_size_MHz": 24.9, "highest_NQR_line_MHz": 7.34}, "F1": {"Vzz_1e21_V_per_m2": -5.02, "asymmetry": 0.25}, "F2": {"Vzz_1e21_V_per_m2": -3.59, "asymmetry": 0.88}}}, "ground_state": {"method": "r²SCAN+U", "program": "dft", "energy_above_hull_meV_per_atom": 38, "magnetic_order": "antiferromagnetic", "kind_of_order_is_decided_in_this_method": false}, "notes_on_the_results": {"notes": ["By Löwdin's projections, Mn's d orbitals hold 5.18 electrons, and dxy + dx²−y² − (dxz + dyz)/2 − dz² is −0.02, with z along the axis of Vzz. These counts move charge from anions to cations, so they compare only between sites with like neighbours, and to about 0.03 electron. A positive imbalance makes Vzz more positive, but uneven p orbitals, which aren't counted, often outweigh it.", "Where the asymmetry is near 1, Vzz's sign and axis say little.", "The remaining notes are on the crystal's structure and ground state.", "Another structure of this formula, one from Alexandria in space group P2_1/c, lies 31 meV per atom below the crystal.", "The magnetic order is undecided, since the lowest states are too close to rank with confidence.", "The gap depends on the order: in r²SCAN+U and on the same k-points, another state, with a net moment of 5.0 μB per formula unit, has a gap that is 0.34 eV narrower."]}, "run_times": {"this_property": ["r²SCAN+U single point with electric field gradients (24 atoms, 144 k-points, spin-polarised): 22 s on 16 vCPUs (AMD EPYC).", "r²SCAN+U single point (24 atoms, 144 k-points, spin-polarised): 28 s on 16 vCPUs (AMD EPYC).", "Together these used 13 vCPU-minutes."]}}